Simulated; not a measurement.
{"material": "amorphous Si₅₅Al₂₄B₂₁ oxynitride with 31% N", "family": "silicate glasses and oxynitrides", "design": {"base": "Si", "second": "Al", "second_percent": 24, "third": "B", "third_percent": 21, "fourth": null, "fourth_percent": 0, "nitrogen": 31}, "nominal_atomic_percent": {"Al": 9.46, "B": 8.28, "N": 18.78, "O": 41.8, "Si": 21.68}, "method": "One cell of this glass, which learned potentials quenched from the melt and DFT then relaxed. One cell's values scatter about the glass's. Springs kept the hot anions from pairing. So fast a quench leaves more disorder than a real glass has, and the composition may really crystallise or unmix. VASP then calculated the cells in r²SCAN+rVV10 at one k-point, without spin. A cell counts as relaxed if no force is over 0.15 eV/Å. A learned potential proposes how the ions follow a strain or a field, and directions in which it slides are pinned. That can leave one cell's modulus a fifth too high. The moduli are Voigt's averages, an upper bound. Neighbours are counted within 1.32 times the cation's usual distance to its three nearest anions, and their means are over the cations. The mean bond length averages each kind of bond's median. The formation energy is from the elements' crystals and molecules, whose runs had their own cutoff and k-meshes, with no correction. The electrons' responses are plain r²SCAN's. The spectrum is of independent electrons on a finer mesh, with the empty bands raised by HSE06's shift. Tauc's line is fitted where α is 30,000 to 200,000 per cm, and no gap is given where it ends well below the cells' lowest transitions. The index is at 633 nm, from ε∞ in a finite field, with that spectrum's dispersion.", "check_against_measurements": {"summary": "Against measurements on dense films and bulk glasses of oxides and oxynitrides, this method's mean error, and its root-mean-square error in a change, were: density 1% low and 5% (45 cases); Young's modulus 18% low and 21% (29 cases); index 1% high and 3% (34 cases); dielectric constant κ 3% low and 37% (76 cases); Tauc gap 13% low and 23% (31 cases, and 1 with no value). Over amorphous materials of all sorts, they were 1% high and 2% for 50 bond lengths, and 1% high and 13% for 53 coordination numbers. No formation energy or thermal conductivity was compared.", "properties": {"density": {"bar": "met", "least_change_taken_as_resolved": "12%"}, "Young's modulus": {"bar": "missed, with an error in a change of 21% (23% among films), against a bar of 11% and 64% for predicting no change", "least_change_taken_as_resolved": "26%"}, "refractive index": {"bar": "missed, with an error in a change of 4.1% among films, against a bar of 3.5% and 19% for predicting no change", "least_change_taken_as_resolved": "7%"}, "dielectric constant κ": {"bar": "missed, with an error in a change of 37% (45% among films), against a bar of 15% and 90% for predicting no change", "least_change_taken_as_resolved": "57%"}, "Tauc gap": {"bar": "missed, with an error in a change of 23%, against a bar of 9% and 39% for predicting no change", "least_change_taken_as_resolved": "26%"}, "mean bond length": {"bar": "missed, with an error in a change of 2.7% among films, against a bar of 2% and 22% for predicting no change", "least_change_taken_as_resolved": "4%"}, "mean coordination number": {"bar": "missed, with an error in a change of 13% (15% among films), against a bar of 10% and 69% for predicting no change", "least_change_taken_as_resolved": "17%"}}}, "caution": "Some of these results are doubtful; see the notes after them.", "atoms_in_the_cell": {"Al": 10, "B": 9, "N": 19, "O": 42, "Si": 21}, "density_g_per_cm3": 2.424, "youngs_modulus_gpa": 108.766, "mean_coordination": 3.825, "mean_bond_length_angstrom": 1.671, "formation_energy_ev_per_atom": -2.255, "static_dielectric_constant": 5.512, "refractive_index": 1.643, "tauc_gap_ev": 5.243, "bulk_modulus_gpa": 85.37, "shear_modulus_gpa": 42.234, "electronic_dielectric_constant": 2.65, "hse06_gap_between_levels_at_gamma_ev": 3.472, "failures": [], "structure_from_the_learned_potential": {"cubic_cell_side_angstrom": 10.922, "positions_angstrom": {"Al": [[3.756, 8.089, 4.159], [10.079, 0.815, 8.644], [2.481, 10.834, 1.346], [2.759, 9.814, 8.849], [4.305, 7.209, 7.964], [7.173, 8.973, 7.706], [6.795, 2.266, 8.427], [5.599, 8.584, 1.361], [8.858, 9.013, 9.742], [4.789, 0.56, 7.779]], "B": [[5.339, 9.604, 3.773], [0.626, 5.329, 4.215], [3.644, 8.442, 10.538], [9.188, 6.73, 8.808], [10.651, 7.231, 10.552], [4.938, 9.185, 6.4], [5.127, 4.84, 8.599], [5.18, 0.075, 2.015], [10.302, 2.673, 4.758]], "N": [[6.019, 10.798, 3.271], [8.31, 9.663, 6.296], [7.973, 5.137, 2.968], [1.527, 10.917, 5.344], [1.487, 9.213, 7.721], [10.543, 7.228, 9.075], [2.708, 2.259, 6.753], [3.95, 0.858, 2.059], [2.146, 8.572, 4.866], [9.961, 9.936, 8.744], [5.452, 2.159, 7.173], [5.714, 10.341, 0.804], [9.664, 8.172, 0.219], [4.576, 8.861, 2.775], [7.216, 7.549, 1.625], [9.402, 2.928, 3.918], [3.846, 9.952, 7.012], [10.295, 1.899, 10.177], [5.178, 8.998, 5.058]], "O": [[6.934, 2.49, 3.003], [5.376, 5.66, 2.06], [1.567, 1.173, 0.591], [3.497, 6.627, 6.519], [8.507, 7.414, 4.81], [1.607, 5.189, 5.162], [1.441, 10.075, 2.57], [10.39, 9.356, 4.323], [4.532, 7.753, 0.282], [0.667, 1.112, 7.874], [5.943, 1.039, 9.453], [4.106, 4.232, 5.563], [9.76, 7.097, 2.647], [3.652, 6.158, 3.89], [7.94, 2.992, 9.839], [5.602, 8.249, 7.327], [2.864, 9.61, 10.803], [2.302, 2.15, 3.983], [1.843, 2.837, 9.456], [5.187, 6.11, 8.94], [6.378, 4.166, 8.745], [7.385, 1.197, 5.254], [3.187, 0.661, 8.833], [4.059, 4.213, 8.088], [0.866, 3.794, 0.714], [8.196, 7.661, 8.54], [10.329, 8.019, 6.614], [8.818, 3.062, 1.323], [8.805, 5.434, 9.106], [6.35, 10.616, 7.318], [8.351, 1.302, 7.73], [2.811, 5.632, 1.336], [8.023, 0.723, 0.128], [7.205, 9.63, 9.602], [3.464, 8.177, 9.174], [0.308, 2.436, 5.605], [3.841, 3.646, 2.652], [4.867, 1.953, 4.39], [0.842, 5.265, 2.871], [0.497, 6.397, 0.381], [10.268, 5.522, 4.669], [7.193, 5.17, 0.292]], "Si": [[3.897, 5.224, 2.463], [9.4, 8.678, 5.46], [4.18, 3.153, 6.799], [10.862, 8.685, 8.016], [1.225, 5.245, 1.294], [6.639, 0.003, 10.507], [2.058, 1.776, 8.264], [3.734, 2.102, 3.212], [2.266, 9.628, 6.259], [8.279, 3.384, 2.835], [8.846, 7.769, 1.559], [8.86, 2.111, 0.034], [9.055, 6.216, 3.859], [0.919, 2.406, 10.751], [7.6, 4.608, 9.786], [1.098, 9.74, 4.099], [6.341, 1.349, 4.028], [1.77, 1.653, 5.435], [6.926, 5.85, 1.77], [7.694, 0.278, 6.528], [3.169, 5.529, 5.401]]}}, "structure_relaxed_by_dft": {"cubic_cell_side_angstrom": 10.909, "positions_angstrom": {"Al": [[3.757, 8.071, 4.158], [10.059, 0.825, 8.624], [2.474, 10.828, 1.33], [2.758, 9.824, 8.85], [4.311, 7.199, 7.963], [7.175, 8.953, 7.69], [6.784, 2.271, 8.418], [5.603, 8.557, 1.36], [8.848, 9.005, 9.735], [4.791, 0.562, 7.782]], "B": [[5.341, 9.589, 3.769], [0.632, 5.303, 4.23], [3.65, 8.443, 10.529], [9.189, 6.722, 8.788], [10.648, 7.239, 10.56], [4.947, 9.186, 6.398], [5.111, 4.823, 8.594], [5.168, 0.07, 2.007], [10.276, 2.658, 4.746]], "N": [[6.012, 10.789, 3.256], [8.299, 9.653, 6.269], [7.963, 5.119, 2.975], [1.519, 10.905, 5.335], [1.497, 9.211, 7.719], [10.527, 7.239, 9.082], [2.699, 2.266, 6.732], [3.946, 0.859, 2.045], [2.153, 8.566, 4.864], [9.952, 9.939, 8.74], [5.454, 2.153, 7.158], [5.706, 10.321, 0.806], [9.667, 8.195, 0.239], [4.576, 8.839, 2.772], [7.219, 7.546, 1.632], [9.367, 2.876, 3.903], [3.851, 9.951, 7.0], [10.28, 1.91, 10.158], [5.181, 8.993, 5.054]], "O": [[6.889, 2.498, 2.989], [5.374, 5.649, 2.054], [1.565, 1.18, 0.579], [3.513, 6.622, 6.516], [8.509, 7.39, 4.81], [1.618, 5.167, 5.174], [1.448, 10.067, 2.558], [10.384, 9.332, 4.301], [4.533, 7.738, 0.28], [0.666, 1.119, 7.864], [5.931, 1.031, 9.435], [4.125, 4.231, 5.548], [9.76, 7.055, 2.644], [3.648, 6.152, 3.887], [7.925, 2.985, 9.822], [5.603, 8.228, 7.318], [2.857, 9.607, 10.8], [2.28, 2.152, 3.964], [1.838, 2.856, 9.44], [5.159, 6.089, 8.959], [6.366, 4.155, 8.731], [7.36, 1.205, 5.247], [3.189, 0.68, 8.82], [4.045, 4.189, 8.078], [0.852, 3.789, 0.727], [8.19, 7.657, 8.518], [10.321, 8.019, 6.611], [8.786, 3.064, 1.317], [8.785, 5.428, 9.086], [6.339, 10.593, 7.298], [8.341, 1.301, 7.719], [2.806, 5.631, 1.335], [8.011, 0.721, 0.119], [7.189, 9.611, 9.587], [3.483, 8.195, 9.155], [0.304, 2.458, 5.597], [3.835, 3.641, 2.645], [4.838, 1.936, 4.392], [0.853, 5.236, 2.887], [0.484, 6.392, 0.41], [10.254, 5.476, 4.677], [7.192, 5.16, 0.299]], "Si": [[3.895, 5.219, 2.457], [9.395, 8.668, 5.447], [4.182, 3.14, 6.776], [10.856, 8.69, 8.013], [1.218, 5.24, 1.306], [6.626, 10.904, 10.495], [2.055, 1.79, 8.249], [3.717, 2.097, 3.199], [2.267, 9.619, 6.253], [8.252, 3.37, 2.833], [8.852, 7.781, 1.581], [8.848, 2.112, 0.033], [9.047, 6.183, 3.863], [0.911, 2.415, 10.733], [7.589, 4.605, 9.776], [1.104, 9.723, 4.088], [6.32, 1.351, 4.017], [1.755, 1.654, 5.421], [6.926, 5.848, 1.775], [7.683, 0.277, 6.511], [3.176, 5.523, 5.401]]}}, "notes_on_the_results": {"known_limit": "Over the 6 cells of amorphous Si₅₅Al₂₄B₂₁ oxynitride with 31% N, 6 of the 50 B atoms have only two neighbours. The learned potential's fast quench often leaves such atoms, so boron's coordination here, and the properties that depend on it, needn't be a real glass's."}, "run_times": ["melt and quench on the learned potential PET-MAD-S 1.6 (with VASP's single points, to correct its pressure), 6 runs (99 to 102 atoms): 8,115 to 8,638 s each on 4 vCPUs (AMD EPYC).", "r²SCAN+rVV10 relaxation in VASP, 6 runs (99 to 102 atoms): 184 to 456 s each on 16 vCPUs (AMD EPYC, Intel Xeon).", "r²SCAN response to a field in VASP, 4 runs (99 to 101 atoms): 523 to 1,907 s each on 16 vCPUs (AMD EPYC, Intel Xeon).", "r²SCAN+rVV10 force constants in VASP, 4 runs (99 to 101 atoms): 464 to 813 s each on 16 vCPUs (AMD EPYC).", "r²SCAN+rVV10 elastic constants in VASP, 6 runs (99 to 102 atoms): 505 to 788 s each on 16 vCPUs (AMD EPYC, Intel Xeon).", "HSE06 levels in VASP, 4 runs (99 to 101 atoms): 114 to 144 s each on 16 vCPUs (AMD EPYC, Intel Xeon).", "r²SCAN optical spectrum in VASP, 4 runs (99 to 101 atoms): 478 to 641 s each on 16 vCPUs (AMD EPYC).", "r²SCAN response to a field in VASP (again, by damped steps, as the Born charges had missed their sum rule) (101 atoms): 2,394 s on 16 vCPUs (AMD EPYC)."]}